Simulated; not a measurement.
{"formula": "Na4Ca2SiP4", "space_group": "Cc", "property": "relaxed structure and formation energy", "method": {"name": "r²SCAN", "program": "dft", "known_error": "On compounds other than oxides and halides in our tests, it missed measured formation enthalpies by 0.06 eV per atom and volumes by 1.6% on average. Its competing phases and elements may have used any of our builds. Put on one zero, their energies agreed within 0.13 meV per atom in nine of ten, but about one magnetic run in fifty ended in another state."}, "notes": ["A learned potential took the relaxation's first steps, and DFT finished it. No distortion of lower symmetry was looked for, except any that an order of spins or orbitals brings, so the crystal may be unstable against one.", "The hull is built from a list of measured and predicted phases of these elements, in the same method. Most of those were relaxed by a learned potential and then loosely by DFT, which in a few left the potential's cell as it was.", "A label such as Na1 counts that element's sites, in the structure's order.", "Our list of phases has no other structure of this formula, so none was compared.", "The relaxed crystal is itself among the listed phases, one from the Materials Project.", "The gap in r²SCAN is typically 20 to 30% too narrow, by our tests."], "values": {"formation_energy_eV_per_atom": -0.847, "energy_above_hull_meV_per_atom": 0, "cohesive_energy_eV_per_atom": 3.27, "band_gap_eV": 1.32, "gap_is_direct": true, "least_direct_gap_eV": 1.32, "density_g_per_cm3": 2.15, "volume_Å3_per_atom": 22.72, "magnetic_order": "none", "dimensions_of_bonding": 3, "is_polar": true, "nearest_neighbours_Å": {"Si–P": 2.25, "Na–P": 2.81, "Ca–P": 2.89}, "neighbours": {"Na1 and Na2": "4 P at 2.81 to 3.03 Å [NaP₄, with angles of 76 to 144°]", "Na3": "6 P at 2.95 to 3.40 Å, 1 Si at 3.17 Å and 4 Na (2 at 3.19, 1 at 3.37 and 1 at 3.45 Å) [NaP₆ octahedron, uneven bonds, angles 68 to 103°]", "Na4": "4 P (3 at 2.90 and 1 at 3.03 Å) [NaP₄, with angles of 78 to 138°]", "Ca1": "6 P (5 at 2.91 to 3.04 and 1 at 3.49 Å), 2 Si at 3.15 and 3.44 Å and 6 Na at 3.33 to 3.62 Å [CaP₆ octahedron, uneven bonds, angles 68 to 101°]", "Ca2": "6 P at 2.89 to 3.29 Å, 1 Si at 3.11 Å and 2 Na at 3.31 and 3.34 Å [CaP₆ octahedron, uneven bonds, angles 71 to 102°]", "Si": "4 P at 2.25 to 2.30 Å [SiP₄ tetrahedron, angles 106 to 112°]", "P1 and P4": "1 Si at 2.28 to 2.30 Å, 4 Na at 2.85 to 3.25 Å and 3 Ca at 2.89 to 3.11 Å", "P2": "1 Si at 2.25 Å, 5 Na at 2.81 to 3.18 Å and 2 Ca at 2.92 and 3.03 Å", "P3": "1 Si at 2.29 Å, 4 Ca at 2.94 to 3.49 Å and 5 Na (4 at 2.95 to 3.03 and 1 at 3.40 Å)"}, "shortest_distances_of_other_pairs_Å": {"Ca–Ca": 3.57}, "lowest_mixture_of_other_formulas": [{"formula": "Na5SiP3", "space_group": "P2_1/c", "share_of_atoms": 0.545, "formation_energy_eV_per_atom": -0.548, "structure_is_from": "the Materials Project"}, {"formula": "Ca4SiP4", "space_group": "P-43n", "share_of_atoms": 0.273, "formation_energy_eV_per_atom": -1.228, "structure_is_from": "the Materials Project"}, {"formula": "NaCaP", "space_group": "F-43m", "share_of_atoms": 0.182, "formation_energy_eV_per_atom": -0.996, "structure_is_by_analogy": true}], "energy_above_that_mixture_meV_per_atom": -32}, "structure": {"cell": {"a": 9.124, "b": 15.721, "c": 6.974, "beta": 92}, "sites": [["Na", "4a", 0, 0.0721, 0], ["Na", "4a", 0.0819, 0.4246, 0.5467], ["Na", "4a", 0.0821, 0.2346, 0.7079], ["Na", "4a", 0.2957, 0.3544, 0.0244], ["Ca", "4a", 0.0011, 0.2623, 0.2087], ["Ca", "4a", 0.2867, 0.025, 0.7038], ["Si", "4a", 0.2946, 0.1663, 0.3198], ["P", "4a", 0.0859, 0.0967, 0.408], ["P", "4a", 0.2872, 0.302, 0.423], ["P", "4a", 0.2936, 0.162, 0.9917], ["P", "4a", 0.494, 0.095, 0.4417]], "relaxed_in": "r²SCAN", "before_relaxation": {"source": "a calculated one from the Materials Project", "space_group": "Cc", "cell": {"a": 9.21, "b": 15.821, "c": 6.986, "beta": 92.05}, "sites": [["Na", "4a", 0, 0.0714, 0], ["Na", "4a", 0.0792, 0.4241, 0.5308], ["Na", "4a", 0.0823, 0.2351, 0.7015], ["Na", "4a", 0.2965, 0.3552, 0.0171], ["Ca", "4a", 0.0004, 0.2621, 0.2006], ["Ca", "4a", 0.2859, 0.0256, 0.6985], ["Si", "4a", 0.2947, 0.1666, 0.3128], ["P", "4a", 0.0874, 0.0973, 0.4022], ["P", "4a", 0.287, 0.3023, 0.4161], ["P", "4a", 0.2929, 0.1622, 0.9842], ["P", "4a", 0.4928, 0.0952, 0.4362]]}}, "notes_on_the_results": {"notes": ["Through its 4 to 6 P, each Na shares faces with 0 to 2 Na, 1 to 2 Ca and 0 to 1 Si, edges with 0 to 2 Na, 1 to 4 Ca and 1 Si, and corners with 9 to 12 Na (Na–P–Na 86 to 152°), 4 to 7 Ca and 1 to 2 Si. Through its 6 P, Ca1 shares faces with 4 Na and 1 Si, edges with 4 Na, 2 Ca and 1 Si, and corners with 8 Na, 8 Ca (Ca–P–Ca 128 to 144°) and 1 Si. Through its 6 P, Ca2 shares faces with 2 Na, 2 Ca and 1 Si, edges with 4 Na, 2 Ca and 1 Si, and corners with 12 Na, 4 Ca (Ca–P–Ca 129 to 144°) and 1 Si. Through its 4 P, Si shares faces with 1 Na and 2 Ca, edges with 4 Na and 2 Ca, and corners with 7 Na and 2 Ca.", "The formation energy is relative to bcc Na, fcc Ca, diamond Si and black P (measured enthalpies usually start from red P or else from white P, which lies higher).", "No moments survive from a start with parallel spins.", "The band gap is direct, at Γ."]}, "run_times": {"relaxation_and_ground_state": ["The learned potential PET-MAD, first guess at the structure, which DFT may not use (22 atoms): 13 s on 4 vCPUs (AMD EPYC).", "r²SCAN single point, 2 runs (22 atoms): 24 s (24 k-points, spin-polarised) and 47 s (80 k-points) on 4 vCPUs (Intel Xeon 6975P-C).", "r²SCAN relaxation (22 atoms, 24 k-points, 4 steps): 21 s on 4 vCPUs (AMD EPYC 9R45).", "r²SCAN single point with band energies, 2 runs (22 atoms, 24 k-points): 12 s (bands at 5 k-points) and 45 s (bands at 66 k-points) on 4 vCPUs.", "Together these used 11 vCPU-minutes."]}}